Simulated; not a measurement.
{"material": "amorphous SiO₂/largely crystalline HfO₂ with an oxide layer of 50% Be and 50% La, at 3.6×10¹⁴ cations/cm²", "family": "thinner and thicker dipole layers between amorphous silica and largely crystalline hafnia", "design": {"dopant": "La", "codopant": "Be", "share": 50, "cations": 4}, "added_cations_1e14_per_cm2": {"Be": 1.81, "La": 1.81}, "method": "Learned potentials made this structure. NEP89 quenched the two films, and PET-MAD relaxed them, and then, with every mass set to 25 u, melted the middle of the stack at 5000 K, held it at 3200 K for 4.5 ps, cooled it to 1400 K in 9 ps and then to 100 K, and relaxed it. r²SCAN at 500 eV (PAW, Γ point, dipole correction) then relaxed it for up to 12 steps, towards 0.12 eV/Å. Atoms tagged 0 stayed where the potentials put them, and those tagged 2 moved as one body. The undoped stacks' and crystalline oxides' values were calculated beforehand in the DFT code, with the same PAW files. A threshold shift is the vacuum step of a blank, which is the same stack with a layer of HfO₂, less this stack's. The blank's layer has as many cations as this one. What HSE06 adds to the blank is taken from a blank with eight. No cell was tested for whether bonds still join the silica to the hafnia.", "check_against_measurements": "At this dose the method failed its check. With La, Al and Y, mean shifts from the blank were 0.165 V off, where predicting no shift gives 0.166, though the three came out in the measured order. From the stack with no layer, which wasn't the check's zero, they were 0.05 V off. The measured values were interpolated or scaled from other doses, and the other elements and quantities are unchecked at this one. No measured shift was compared for Be. Measured with La alone, in other stacks: −55 mV for each 10¹⁴/cm² (Suarez-Segovia et al., IEEE Electron Device Letters), and −0.35 V from a cap of unknown dose (Sato et al., VLSI Symposium 2008).", "limits": "There is no silicon channel, gate metal or fixed charge, and the layer was put at the interface by hand. The potentials have no explicit long-range electrostatics. PET-MAD's energies favour large dipoles more than r²SCAN's do, so it probably exaggerates differences between layers. The slab's free faces can set its gap. The melt's height is fixed by an assumed volume for each oxide, which the added thickness mostly repeats.", "note": "This is one small glass. Its step scatters from glass to glass by 0.6 to 1.2 V, depending on the layer, so only the mean of many is a prediction. A state's shares are as the DFT code divides it among the atoms, and another division would give other shares.", "zero_of_the_shifts": "The blank only adds HfO₂ to HfO₂, which should shift nothing, yet its vacuum step lies 0.21 ± 0.05 V from that of the stack with no layer, for an unknown cause. So the zero of these shifts is unsure by about that much, and those from the blank were mostly more negative than the measured ones.", "threshold_shift_of_all_cells_V": {"mean": -0.301, "standard_error": 0.077, "cells": 127, "mean_from_the_stack_with_no_layer": -0.089}, "r2SCAN": {"vacuum_step_hafnia_less_silica_eV": -2.253, "slab_gap_eV": 3.699, "highest_filled_state_shares": {"O": 0.93, "Si": 0.04, "Hf": 0.0, "La": 0.01, "Be": 0.02}, "lowest_empty_state_shares": {"O": 0.38, "Si": 0.0, "Hf": 0.61, "La": 0.0, "Be": 0.0}, "threshold_shift_V": -0.118, "largest_force_left_eV_per_angstrom": 0.106, "dopants": {"Be": {"effective_coordination_number": 2.89, "oxygen_bond_angstrom": 1.528, "share_of_its_oxygens_on_Si": 1.0, "share_of_its_oxygens_on_Hf": 0.0}, "La": {"effective_coordination_number": 5.56, "oxygen_bond_angstrom": 2.473, "share_of_its_oxygens_on_Si": 0.73, "share_of_its_oxygens_on_Hf": 0.45}}, "Si_O_Si_bridges": 38, "oxygens_on_one_Si": 20, "O_O_bonds": 0}, "structure_from_the_learned_potentials": {"cell_angstrom": [10.5, 10.5, 28.0], "elements": "O O Si O Si Si Si O O O O Si O O O O O O O Si O Si O Si O Si Si O O Si O Si O O O O O Si O O Si O Si Si O O Si O O O O Si Si O O O Si O Si O O O O O O O O Si O Si Si O O O O O Hf O O Hf Hf Hf O O Hf O O O O O Hf O O Hf Hf Hf Hf O O O O O Hf O Hf O O O Hf O O O O O O O Hf Hf Hf Hf Hf O Hf Hf O O O O O O Hf O O Hf O O O Hf O O Hf O O O O La O La Be O Be O O", "tags": "101011100100100101101010100100100100001110111010000001001110011101100010112121111111211222211212121111211221211222221111112121111111211112211111111111111", "positions_angstrom": [[3.396, 1.519, 10.125], [4.858, 1.587, 7.688], [5.924, 5.461, 10.125], [4.294, 5.002, 6.766], [4.989, 10.174, 13.834], [5.354, 9.972, 10.864], [3.399, 7.408, 16.686], [9.667, 4.363, 6.171], [8.791, 8.791, 8.314], [3.719, 0.688, 14.084], [9.619, 6.216, 7.834], [8.195, 3.984, 6.791], [4.398, 5.214, 10.518], [8.882, 0.385, 5.219], [7.023, 5.058, 6.435], [8.955, 2.691, 10.818], [2.601, 3.229, 5.955], [4.073, 9.453, 10.039], [8.875, 0.467, 12.418], [2.325, 1.642, 6.055], [2.427, 7.623, 10.967], [7.65, 1.052, 6.065], [2.682, 8.522, 15.672], [9.894, 7.629, 8.57], [7.14, 5.926, 14.158], [5.708, 5.776, 7.023], [1.197, 8.036, 6.294], [0.383, 6.232, 12.172], [0.794, 8.129, 7.892], [0.125, 5.529, 6.74], [6.548, 6.383, 11.34], [8.999, 10.402, 8.32], [2.305, 1.253, 7.659], [4.823, 5.571, 13.086], [0.942, 1.291, 5.313], [7.701, 0.554, 7.617], [5.988, 5.991, 8.611], [3.509, 1.893, 8.565], [6.225, 8.046, 13.352], [8.618, 5.295, 16.003], [4.039, 4.61, 11.996], [0.524, 9.231, 5.442], [6.156, 6.484, 12.947], [1.573, 8.16, 14.493], [4.555, 9.642, 12.365], [8.339, 3.732, 8.388], [1.972, 6.535, 12.09], [3.242, 3.494, 8.575], [4.696, 9.592, 7.131], [5.389, 7.23, 6.361], [7.774, 2.646, 6.012], [4.857, 0.524, 6.43], [4.173, 8.086, 7.039], [8.959, 5.262, 10.629], [3.883, 7.493, 8.533], [3.593, 0.827, 5.446], [8.285, 3.902, 10.008], [5.441, 0.987, 16.73], [9.558, 6.574, 11.349], [1.544, 5.079, 7.4], [6.196, 0.616, 5.532], [0.613, 1.276, 11.645], [4.349, 3.072, 12.109], [9.983, 7.584, 10.172], [0.556, 6.672, 5.674], [9.35, 0.343, 9.824], [2.49, 5.015, 12.1], [10.387, 0.167, 5.799], [2.803, 8.039, 6.178], [2.924, 4.26, 7.17], [9.585, 1.24, 11.156], [10.269, 0.291, 7.41], [5.14, 2.675, 19.354], [8.496, 0.882, 19.967], [6.118, 4.464, 20.957], [2.609, 2.673, 20.069], [1.844, 6.21, 21.934], [0.655, 4.344, 18.571], [5.71, 1.022, 10.936], [1.711, 2.673, 18.0], [6.585, 5.866, 16.34], [7.678, 9.313, 12.613], [6.762, 9.202, 10.854], [8.448, 7.981, 19.941], [9.529, 0.962, 21.712], [7.765, 2.771, 18.369], [9.83, 6.336, 17.894], [6.117, 0.963, 20.964], [8.315, 2.711, 22.058], [3.173, 7.962, 21.895], [7.006, 6.216, 20.339], [7.451, 9.752, 18.159], [3.258, 8.233, 18.109], [1.844, 9.707, 21.937], [4.123, 7.996, 20.067], [7.007, 2.713, 20.339], [3.496, 0.394, 16.052], [8.313, 6.206, 22.054], [2.29, 6.235, 16.779], [10.159, 2.688, 17.046], [9.941, 9.832, 17.363], [0.247, 7.445, 15.093], [9.53, 4.462, 21.699], [8.628, 9.185, 14.528], [4.813, 2.861, 17.248], [3.169, 0.96, 21.885], [0.092, 2.704, 20.996], [5.005, 9.463, 15.338], [7.007, 9.714, 20.342], [8.591, 4.547, 19.953], [2.577, 6.19, 20.046], [8.312, 9.708, 22.065], [0.091, 6.209, 20.998], [0.091, 9.708, 21.007], [6.116, 7.964, 20.966], [0.804, 4.457, 22.772], [4.094, 4.474, 20.068], [4.083, 0.912, 20.092], [6.922, 9.98, 16.082], [9.092, 4.427, 17.83], [8.846, 7.088, 14.706], [5.893, 4.067, 16.271], [9.529, 7.962, 21.708], [9.042, 8.174, 18.022], [3.171, 4.464, 21.884], [8.763, 7.436, 12.527], [3.151, 0.867, 18.23], [2.587, 9.733, 20.095], [8.248, 0.934, 16.081], [3.073, 2.435, 16.281], [1.28, 6.263, 18.448], [5.076, 9.713, 19.56], [0.803, 0.962, 22.781], [9.073, 1.181, 17.965], [1.171, 9.519, 13.7], [4.876, 6.91, 16.373], [1.519, 0.246, 16.349], [1.842, 2.709, 21.932], [0.802, 7.956, 22.779], [5.002, 6.234, 19.577], [1.423, 9.938, 18.265], [6.547, 0.127, 13.843], [0.599, 8.164, 18.783], [7.758, 7.839, 16.343], [3.389, 4.088, 18.183], [10.138, 0.513, 14.679], [7.261, 5.878, 18.268], [2.3, 10.298, 11.596], [3.463, 8.021, 9.83], [6.702, 4.034, 10.285], [4.598, 2.034, 11.058], [0.551, 1.136, 18.844], [2.394, 7.195, 13.515]]}, "structure_after_r2SCAN": {"cell_angstrom": [10.5, 10.5, 28.0], "elements": "O O Si O Si Si Si O O O O Si O O O O O O O Si O Si O Si O Si Si O O Si O Si O O O O O Si O O Si O Si Si O O Si O O O O Si Si O O O Si O Si O O O O O O O O Si O Si Si O O O O O Hf O O Hf Hf Hf O O Hf O O O O O Hf O O Hf Hf Hf Hf O O O O O Hf O Hf O O O Hf O O O O O O O Hf Hf Hf Hf Hf O Hf Hf O O O O O O Hf O O Hf O O O Hf O O Hf O O O O La O La Be O Be O O", "tags": "101011100100100101101010100100100100001110111010000001001110011101100010112121111111211222211212121111211221211222221111112121111111211112211111111111111", "positions_angstrom": [[3.35, 1.536, 10.127], [4.858, 1.587, 7.688], [5.843, 5.412, 10.097], [4.294, 5.002, 6.766], [4.824, 10.068, 13.769], [5.205, 9.896, 10.816], [3.225, 7.281, 16.595], [9.667, 4.363, 6.171], [8.791, 8.791, 8.314], [3.532, 0.559, 13.994], [9.619, 6.216, 7.834], [8.195, 3.984, 6.791], [4.319, 5.147, 10.477], [8.882, 0.385, 5.219], [7.023, 5.058, 6.435], [8.873, 2.682, 10.825], [2.601, 3.229, 5.955], [3.885, 9.46, 9.995], [8.66, 0.433, 12.368], [2.325, 1.642, 6.055], [2.33, 7.534, 10.925], [7.65, 1.052, 6.065], [2.499, 8.423, 15.608], [9.894, 7.629, 8.57], [7.011, 5.814, 14.073], [5.708, 5.776, 7.023], [1.197, 8.036, 6.294], [0.274, 6.178, 12.168], [0.794, 8.129, 7.892], [0.125, 5.529, 6.74], [6.439, 6.324, 11.324], [8.999, 10.402, 8.32], [2.305, 1.253, 7.659], [4.656, 5.557, 13.047], [0.942, 1.291, 5.313], [7.701, 0.554, 7.617], [5.988, 5.991, 8.611], [3.509, 1.893, 8.565], [6.124, 7.969, 13.343], [8.453, 5.155, 15.917], [3.934, 4.554, 11.952], [0.524, 9.231, 5.442], [6.012, 6.419, 12.906], [1.407, 8.044, 14.417], [4.421, 9.506, 12.306], [8.339, 3.732, 8.388], [1.872, 6.445, 12.04], [3.242, 3.494, 8.575], [4.696, 9.592, 7.131], [5.389, 7.23, 6.361], [7.774, 2.646, 6.012], [4.857, 0.524, 6.43], [4.173, 8.086, 7.039], [8.865, 5.253, 10.6], [3.883, 7.493, 8.533], [3.593, 0.827, 5.446], [8.212, 3.884, 9.993], [5.262, 0.863, 16.64], [9.48, 6.55, 11.316], [1.544, 5.079, 7.4], [6.196, 0.616, 5.532], [0.446, 1.243, 11.819], [4.322, 3.04, 12.127], [9.966, 7.571, 10.172], [0.556, 6.672, 5.674], [9.356, 0.342, 9.827], [2.368, 4.916, 12.016], [10.387, 0.167, 5.799], [2.803, 8.039, 6.178], [2.924, 4.26, 7.17], [9.464, 1.226, 11.185], [10.269, 0.291, 7.41], [4.951, 2.524, 19.238], [8.294, 0.736, 19.865], [5.921, 4.313, 20.848], [2.418, 2.516, 19.963], [1.646, 6.059, 21.825], [0.465, 4.196, 18.463], [5.614, 0.928, 10.974], [1.522, 2.523, 17.883], [6.414, 5.745, 16.229], [7.515, 9.258, 12.535], [6.593, 9.09, 10.782], [8.255, 7.827, 19.841], [9.331, 0.81, 21.603], [7.579, 2.633, 18.271], [9.653, 6.194, 17.8], [5.919, 0.812, 20.855], [8.117, 2.56, 21.949], [2.976, 7.811, 21.786], [6.809, 6.065, 20.23], [7.264, 9.595, 18.069], [3.089, 8.103, 18.014], [1.646, 9.556, 21.828], [3.931, 7.847, 19.97], [6.81, 2.561, 20.23], [3.317, 0.243, 15.977], [8.115, 6.055, 21.945], [2.12, 6.105, 16.675], [9.992, 2.533, 16.927], [9.758, 9.696, 17.3], [0.086, 7.33, 15.029], [9.333, 4.311, 21.59], [8.464, 9.108, 14.457], [4.635, 2.734, 17.128], [2.972, 0.808, 21.776], [-0.106, 2.552, 20.886], [4.829, 9.338, 15.256], [6.809, 9.562, 20.233], [8.396, 4.406, 19.849], [2.384, 6.04, 19.942], [8.115, 9.556, 21.956], [-0.106, 6.058, 20.889], [-0.107, 9.556, 20.898], [5.919, 7.812, 20.857], [0.606, 4.306, 22.662], [3.899, 4.322, 19.962], [3.886, 0.766, 19.986], [6.771, 9.839, 15.965], [8.917, 4.288, 17.71], [8.688, 7.005, 14.612], [5.695, 3.963, 16.16], [9.331, 7.811, 21.598], [8.866, 8.027, 17.934], [2.974, 4.312, 21.774], [8.646, 7.408, 12.457], [2.953, 0.691, 18.124], [2.39, 9.58, 19.996], [8.081, 0.804, 16.001], [2.893, 2.288, 16.189], [1.098, 6.113, 18.339], [4.88, 9.565, 19.466], [0.606, 0.811, 22.672], [8.893, 1.045, 17.874], [0.998, 9.39, 13.609], [4.707, 6.798, 16.279], [1.321, 0.14, 16.254], [1.645, 2.558, 21.823], [0.605, 7.805, 22.67], [4.808, 6.083, 19.474], [1.221, 9.799, 18.176], [6.374, 0.043, 13.793], [0.418, 8.011, 18.697], [7.596, 7.713, 16.246], [3.196, 3.943, 18.08], [9.994, 0.468, 14.581], [7.07, 5.744, 18.161], [2.177, 10.297, 11.574], [3.341, 7.99, 9.795], [6.624, 3.984, 10.248], [4.544, 1.988, 11.084], [0.363, 1.002, 18.763], [2.279, 7.081, 13.481]]}, "run_times": ["melt and quench of 2 cells with the learned potential PET-MAD, 64 runs (153 atoms): 1,815 to 4,744 s each on 4 vCPUs (AMD EPYC, Intel Xeon).", "r²SCAN relaxation, 127 runs (153 atoms): 96 to 649 s each on 16 vCPUs (AMD EPYC, Intel Xeon).", "HSE06 single point, 4 runs (153 atoms): 370 to 755 s each on 16 vCPUs (AMD EPYC, Intel Xeon)."]}